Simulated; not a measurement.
{"formula": "Cu3SbS4", "space_group": "Pmn2_1", "property": "point defect", "of": {"defect": "Sb on S's site", "site": ["S", "2a", 0, 0.1802, 0.6356]}, "method": {"name": "r²SCAN supercell at one k-point, searched from several starting structures in PBEsol, corrected for its size, and set against HSE06's band edges", "program": "VASP 6.6.1, with our DFT code for the band edges and the permittivity, and pydefect 0.10.1 for the correction", "known_error": "This sort of defect wasn't checked systematically, but donors' levels deeper than 0.1 eV were 0.4 eV from measured ones on average, and anion vacancies' 0.6 eV; formation energies were 0.5 eV off for Schottky and Frenkel pairs, nearly all in halides, and a like calculation of neutral oxygen vacancies was 0.8 eV off; those tests had no host whose gap r²SCAN closes."}, "notes": ["The values leave out spin–orbit coupling.", "The remaining notes are on the crystal's structure and ground state.", "A real form can lie above another if it is made at high pressure or temperature. DFT can also misrank two forms, as r²SCAN puts rutile above anatase, and hcp Co above bcc.", "r²SCAN puts Cu's and Ag's filled d levels too high, so such a compound's gap is typically 0.6 to 1.1 eV too narrow, and can close."], "caution": "Some of these results are doubtful; see the notes after them.", "values": {"host_band_gap_eV": 0.47, "stable_charges": [1, 0], "further_charges_may_be_stable": true, "transition_levels": [{"charges": "+1/0", "above_valence_band_eV": null, "below_conduction_band_eV": null}], "formation_energy_with_fermi_level_at_valence_band_top_eV": {"+1": 1.83, "0": null}, "formation_energy_with_fermi_level_in_mid_gap_eV": 2.07, "growth_for_these_energies": {"favours_the_defect": "most", "chemical_potentials_from_elements_at_0_K_eV": {"Sb": -0.85, "S": 0.0}, "in_equilibrium_with": ["the phases into which the crystal would decompose, in its place", "elemental S", "solid Cu₉Sb₄S₁₂ (structure by analogy)", "solid CuS from our own calculations"]}}, "structure": {"cell": {"a": 7.551, "b": 6.544, "c": 6.266}, "sites": [["Cu", "2a", 0, 0.1664, 0], ["Cu", "4b", 0.2514, 0.3316, 0.499], ["Sb", "2a", 0, 0.8333, 0.5026], ["S", "2a", 0, 0.1802, 0.6356], ["S", "2a", 0, 0.8324, 0.1145], ["S", "4b", 0.2388, 0.3428, 0.1352]], "relaxed_in": "r²SCAN", "starting_structure": "a calculated one from the Materials Project"}, "ground_state": {"method": "r²SCAN", "program": "our DFT code", "energy_above_hull_meV_per_atom": 21, "magnetic_order": "none"}, "notes_on_the_results": {"notes": ["Charges from +1 to −1 were calculated, in a supercell of 64 atoms whose images lie 11.8 Å apart. There, at one mean-value k-point, away from Γ, VASP relaxed ten defect structures with PBEsol, and then, with r²SCAN, the best at each charge that the defect held. A relaxation stops, often at its first step in the second functional, once it is predicted to gain under 4 meV more in the first or 8 meV in the second, and that gain is counted. One that runs out of steps may have up to 50 meV left. The size correction (after Kumagai and Oba) uses a static permittivity of 19 to 26 by axis, from our DFT code's perturbation theory with r²SCAN. That functional gives this crystal next to no gap, so the permittivity is a rough one, from a coarse k-mesh that avoids the points of high symmetry. Of three sites it is on the one that is lowest at a charge of −1, by 0.09 and 0.16 eV in PBEsol. Its other charges were started only there, and on another site its levels may differ.", "Aligned by the mean electrostatic potential, HSE06's valence-band top lies 0.61 eV below r²SCAN's, and its conduction-band bottom 0.13 eV below r²SCAN's, whose gap is 0.00 eV with the supercell's settings. Since its bands meet or nearly do, r²SCAN's edges needn't be the same states as HSE06's, so whatever rests on them is rough. Unless it is said below, a deep level stays put while those edges move, so its depth changes by that edge's shift.", "The level (+1/0) isn't settled: at a charge of 0, not every starting structure settled in the search for a distortion that traps its electron. It isn't known whether the defect can turn negative.", "At a charge of +1, it has 3 Cu at 2.46 to 2.56 Å and 1 Sb at 2.75 Å, where S had 3 Cu at 2.30 Å and 1 Sb at 2.42 Å, and lies 0.3 Å off the site.", "These energies put the crystal 21 meV per atom above its competing phases of other formulas, which is within the functional's error, so it is taken as level with them, which narrows the chemical potentials' range or fixes them.", "These further numbers aren't settled. With a calculated band mass of 0.19 free-electron masses, a hydrogen-like model would bind the electron at a charge of 0 by under 0.01 eV.", "These numbers aren't settled, and are only for information. With the Fermi level at the valence-band top, the formation energy came out at 2.30 eV or less at a charge of 0. A bound isn't a run's energy, but that of the next charge with a weakly bound carrier added.", "With the Fermi level at the valence-band top, the formation energy is 2.88 eV at a charge of −1. By these runs that charge is never stable, and in a larger cell the defect may not keep it.", "With so narrow a gap in r²SCAN the bands are far from parabolic, so the band mass is rough, and so is a shallow level's depth. Only the nearest neighbours are listed, so longer bonds may be left out.", "The remaining notes are on the crystal's structure and ground state.", "Another structure of this formula, a measured one (COD 9011133) in space group I-42m, lies 7 meV per atom below the crystal."]}, "run_times": {"this_property": ["Our DFT code, r²SCAN single point (16 atoms, 36 k-points): 13 s on 4 vCPUs (AMD EPYC).", "Our DFT code, HSE06 single point with band energies, 2 runs (16 atoms, 54 k-points, bands at 4 k-points): 3.1 to 3.6 min each on 16 vCPUs (AMD EPYC).", "Our DFT code, HSE06 single point (16 atoms, 54 k-points): 1.7 min on 16 vCPUs (AMD EPYC).", "Our DFT code, r²SCAN single point with band energies (16 atoms, 64 k-points, bands at 4 k-points): 17 s on 4 vCPUs (AMD EPYC).", "Our DFT code, r²SCAN DFPT permittivity and Born charges with their ground state (16 atoms, 36 k-points): 4.6 min on 16 vCPUs (AMD EPYC).", "Our DFT code, r²SCAN DFPT Γ-point phonons with their ground state (16 atoms, 36 k-points): 47 min on 16 vCPUs (AMD EPYC).", "pydefect, finite-size charge corrections, 10 runs: 2 to 3 s each on 4 vCPUs (AMD EPYC), summing to 23 s.", "Its runs, timed or not, include those on the perfect crystal, and any on an element, but not those behind its hull of competing phases."]}}